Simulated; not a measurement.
{"series": "Al(CH3CH(CH2)CH3)(N(CH3)2)* (CH3CH(CH2)CH3 is isobutyl, C4H9), on the clean faces of conductors", "what_changes": "the face", "about": "These values are gathered from the members' own records, and the series may have further members that aren't given here. A pair of members is compared in the methods that have both. The methods disagree on it if two put it in opposite orders, each by more than any stated margin, and it's otherwise too close to tell if one is within that margin. Signs are counted likewise. A percentage is null where the mean size is within the margin. Agreement between methods doesn't show that they're right.", "quantities": [{"quantity": "the energy of Al(solid) + 6 CH4(g) + NH3(g) → Al(CH3CH(CH2)CH3)(N(CH3)2)* + 6 H2(g), in eV", "methods_and_checks": ["Plane-wave PAW DFT. rev-vdW-DF2 made the structures and vibrations, from starts that learned potentials proposed, and r²SCAN+rVV10, optB88-vdW and RPBE are single points on those structures. optB88-vdW is close kin to rev-vdW-DF2, so their agreement shows little, and RPBE has no dispersion, so it binds large fragments too weakly. A star marks what is adsorbed. Each fragment is alone in its cell on a clean face, where a film that grows is crowded and rough. Energies are electronic, with no zero-point energy unless they say so. Against 9 binding energies of H, O and small molecules on Ru, Rh and Ir, derived from measurements, the mean absolute error was 0.33 eV (29% of the mean size) in rev-vdW-DF2, 0.49 (43%) in r²SCAN+rVV10, 0.33 (29%) in optB88-vdW and 0.29 (25%) in RPBE. In rev-vdW-DF2, all of them were too strong. RPBE's error is mostly that of NH₃ and two alkanes, which it binds too weakly or not at all. In rev-vdW-DF2, 7 differences between them of over 0.2 eV (0.61 on average) were 25% off, and 100% had the right sign. So rev-vdW-DF2 missed our pass mark (0.2 eV and 25%, with differences under 50% off and 85% right in sign). Trends between faces are barely tested. No measured case had a halogen, a precursor or a large ligand, or was on Mo or a compound. In all 26 whole reactions that were checked against tabulated enthalpies (of metal halides, carbonyls and RuO₄), all four methods put the way from the gaseous precursor to the film too far uphill, by a mean 1.6 to 1.9 eV a molecule (47% to 57% of the mean size). Their spread doesn't show this error, and how it's shared among the steps is unknown."], "members": [{"member": "Al₃Sc(111)", "rev-vdW-DF2": 2.54, "r²SCAN+rVV10": 3.06, "optB88-vdW": 2.27, "RPBE": 4.77}, {"member": "Al₃Ta(110)", "rev-vdW-DF2": 2.47, "r²SCAN+rVV10": 2.94, "optB88-vdW": 2.25, "RPBE": 4.65}, {"member": "Al₃Ti(110)", "rev-vdW-DF2": 2.28, "r²SCAN+rVV10": 2.75, "optB88-vdW": 2.07, "RPBE": 4.44}, {"member": "D0₂₃-ZrAl₃(110)", "rev-vdW-DF2": 2.25, "r²SCAN+rVV10": 2.76, "optB88-vdW": 2.04, "RPBE": 4.46}, {"member": "γ-TiAl(110)", "rev-vdW-DF2": 2.21, "r²SCAN+rVV10": 2.65, "optB88-vdW": 1.98, "RPBE": 4.33}], "agreement": {"margin": 0.05, "all methods but RPBE": {"on_each_member's_sign": {"agree": 5, "disagree": 0}, "on_each_pair's_order": {"agree": 7, "disagree": 0, "too_close_to_tell": 3}}, "all methods": {"on_each_member's_sign": {"agree": 5, "disagree": 0}, "on_each_pair's_order": {"agree": 7, "disagree": 0, "too_close_to_tell": 3}}, "r²SCAN+rVV10 against rev-vdW-DF2": {"on_each_member's_sign": {"agree": 5, "disagree": 0}, "on_each_pair's_order": {"agree": 8, "disagree": 0, "too_close_to_tell": 2}, "mean_difference": 0.482, "mean_absolute_difference_as_percent_of_the_mean_size": 20.5, "mean_absolute_difference_in_changes_between_members_as_percent_of_their_mean_size": 22.7}, "optB88-vdW against rev-vdW-DF2": {"on_each_member's_sign": {"agree": 5, "disagree": 0}, "on_each_pair's_order": {"agree": 7, "disagree": 0, "too_close_to_tell": 3}, "mean_difference": -0.228, "mean_absolute_difference_as_percent_of_the_mean_size": 9.7, "mean_absolute_difference_in_changes_between_members_as_percent_of_their_mean_size": 15.9}, "RPBE against rev-vdW-DF2": {"on_each_member's_sign": {"agree": 5, "disagree": 0}, "on_each_pair's_order": {"agree": 8, "disagree": 0, "too_close_to_tell": 2}, "mean_difference": 2.18, "mean_absolute_difference_as_percent_of_the_mean_size": 92.8, "mean_absolute_difference_in_changes_between_members_as_percent_of_their_mean_size": 30.7}}}]}